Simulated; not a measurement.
{"formula": "CuGaO2", "space_group": "R-3m", "property": "Seebeck coefficient against doping and temperature", "of": {"carriers": "electrons"}, "method": {"name": "Boltzmann equation at a constant relaxation time, on r²SCAN's bands with spin–orbit coupling", "program": "The DFT code and BoltzTraP2 26.3.1", "known_error": "In our only tests with gaps over 1 eV in r²SCAN, on three oxides and TiCoSb, whose gaps reach 2.2 eV, it fell short of all 14 measured coefficients, typically by a third."}, "notes": ["BoltzTraP2 interpolated the bands from 481 k-points that symmetry leaves distinct, and misses further points near the edges by about 1 meV.", "Each mass is that of one parabolic band with as many electrons and the same conductivity or Seebeck coefficient. Those are of the electrons alone, and count the undoped crystal's own among them.", "The values without an axis are for grains of all orientations side by side.", "While one sign of carrier conducts, the coefficient depends on how the relaxation time changes with energy, and not on its length. The second set of values has scattering in proportion to the density of states, which in doped crystals missed measurements by more, nearly always falling short, and sometimes had the wrong sign.", "The highest power factor is sought among the dopings of 10¹⁷ to 10²¹ per cm³ that give the coefficient the carriers' own sign, and leave the Fermi level within 0.5 eV of the gap.", "Doping only moves the Fermi level in the static crystal's bands, which is crude at 10²¹ per cm³. Phonon drag and polarons are left out, and whether the crystal can be so doped or so heated isn't calculated.", "The remaining notes are on the crystal's structure and ground state.", "r²SCAN puts Cu's and Ag's filled d levels too high, so such a compound's gap is typically 0.8 to 1.5 eV too narrow, and can close."], "caution": "Some of these results are doubtful; see the notes after them.", "values": {"net_doping_per_cm3": [1e+18, 1e+19, 1e+20, 1e+21], "seebeck_coefficient_microvolt_per_K": {"300 K": [-405, -214, -69, null], "600 K": [-495, -299, -125, null], "900 K": [-543, -352, -168, null]}, "seebeck_coefficient_with_scattering_by_density_of_states_microvolt_per_K": {"300 K": [-355, -171, -44, null], "600 K": [-446, -252, -88, null], "900 K": [-497, -302, -124, null]}, "seebeck_coefficient_by_axis_microvolt_per_K": {"a": {"300 K": [-404, -213, -68, null], "600 K": [-494, -298, -124, null], "900 K": [-538, -350, -166, null]}, "c": {"300 K": [-406, -215, -70, null], "600 K": [-497, -302, -128, null], "900 K": [-550, -355, -171, null]}}, "conductivity_over_relaxation_time_1e18_per_ohm_m_s": {"300 K": [0.056, 0.56, 5.4, null], "600 K": [0.055, 0.54, 5.3, null], "900 K": [0.054, 0.53, 5.2, null]}, "conductivity_over_relaxation_time_by_axis_1e18_per_ohm_m_s": {"a": {"300 K": [0.049, 0.49, 4.6, null], "600 K": [0.047, 0.47, 4.5, null], "900 K": [0.046, 0.46, 4.4, null]}, "c": {"300 K": [0.07, 0.7, 6.8, null], "600 K": [0.069, 0.69, 6.8, null], "900 K": [0.069, 0.68, 6.7, null]}}, "undoped_seebeck_coefficient_microvolt_per_K": {"900 K": -382}, "undoped_seebeck_coefficient_with_scattering_by_density_of_states_microvolt_per_K": {"900 K": -680}, "undoped_seebeck_coefficient_by_axis_microvolt_per_K": {"a": {"900 K": -234}, "c": {"900 K": -641}}, "undoped_conductivity_over_relaxation_time_1e18_per_ohm_m_s": {"900 K": 0.0072}, "undoped_conductivity_over_relaxation_time_by_axis_1e18_per_ohm_m_s": {"a": {"900 K": 0.0069}, "c": {"900 K": 0.0079}}, "undoped_carriers_of_each_sign_per_cm3": {"900 K": 1.1e+17}, "fermi_level_above_the_conduction_band_bottom_eV": {"300 K": [-0.06, 0.01, 0.15, null], "600 K": [-0.17, -0.04, 0.13, null], "900 K": [-0.3, -0.12, 0.11, null]}, "conductivity_mass_in_electron_masses": {"300 K": [0.5, 0.5, 0.52, null], "600 K": [0.52, 0.52, 0.53, null], "900 K": [0.53, 0.53, 0.55, null]}, "seebeck_mass_in_electron_masses": {"300 K": [0.5, 0.5, 0.51, null], "600 K": [0.51, 0.51, 0.51, null], "900 K": [0.51, 0.51, 0.52, null]}, "highest_power_factor_over_relaxation_time_1e10_W_per_m_K2_s": {"300 K": 3.0, "600 K": 8.3, "900 K": 15}, "doping_at_that_power_factor_per_cm3": {"300 K": 3e+19, "600 K": 9e+19, "900 K": 2e+20}, "seebeck_coefficient_at_that_power_factor_microvolt_per_K": {"300 K": -131, "600 K": -133, "900 K": -134}, "gap_of_these_bands_eV": 1.29}, "structure": {"cell": {"a": 2.966, "c": 17.148}, "sites": [["Cu", "3a", 0, 0, 0], ["Ga", "3b", 0, 0, 0.5], ["O", "6c", 0, 0, 0.1079]], "relaxed_in": "r²SCAN", "starting_structure": "a calculated one from the Materials Project"}, "ground_state": {"method": "r²SCAN", "program": "dft", "energy_above_hull_meV_per_atom": 0, "magnetic_order": "none"}, "notes_on_the_results": {"notes": ["The bands have a gap of 1.29 eV, against a gap of 1.30 eV without spin–orbit coupling.", "Within 0.3 eV of their bottom, the conduction bands have minima at Γ (one valley).", "The undoped values hang on the gap, and the coefficient above all on the assumption that electrons and holes have the same relaxation time. At 900 K the coefficient can be tens of μV/K off, since the sums count no state over 18 kT from the Fermi level. At 300 and 600 K the gap is too wide for the sums to give them.", "A null Seebeck coefficient at one doping is where the Fermi level would lie over 0.5 eV beyond the gap, which wasn't calculated."]}, "run_times": {"this_property": ["r²SCAN+SOC single point with band energies, 2 runs (4 atoms, 256 k-points): 12 s (bands at 93 k-points) and 15 s (bands at 132 k-points) on 4 vCPUs (AMD EPYC).", "r²SCAN+SOC single point with band energies (4 atoms, 256 k-points, bands at 296 k-points): 14 s on 16 vCPUs (Intel Xeon).", "BoltzTraP2, band interpolation and Boltzmann transport (4 atoms, 4 bands, 481 irreducible k-points): 14 s on 4 vCPUs (AMD EPYC).", "BoltzTraP2, band interpolation and search for valleys (4 atoms, 4 bands, 481 irreducible k-points): 10 s on 4 vCPUs (AMD EPYC).", "Together these used 7.1 vCPU-minutes."]}}